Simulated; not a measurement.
{"formula": "K3Li2TlF9", "space_group": "P-3m1", "property": "band gap", "method": {"name": "HSE06, without phonons or spin–orbit coupling", "program": "The DFT code, with its own PAW data", "known_error": "We have no test on such magnets, and in our tests on 44 magnetic insulators of 3d metals HSE06 missed the measured gap by 0.7 eV on average."}, "notes": ["HSE06 with spin–orbit coupling isn't set up here for magnets.", "Spin–orbit coupling, which is left out, may change this gap.", "The remaining notes are on the crystal's structure and ground state.", "Without a U, r²SCAN can turn an insulating oxide or halide with moments into a metal.", "r²SCAN can give a metal moments that are too large, or that the real one lacks, and can choose the wrong order."], "caution": "The crystal's structure or ground state is in some doubt; see the notes after the results.", "values": {"band_gap_eV": 0.26, "gap_type": null, "least_direct_gap_eV": null, "band_gap_with_spin_orbit_eV": null, "sizes_of_the_largest_moments_within_atomic_spheres_μB": {"F": 0.34}}, "structure": {"cell": {"a": 5.72, "c": 7.381}, "sites": [["K", "1a", 0, 0, 0], ["K", "2d", "1/3", "2/3", 0.3055], ["Li", "2d", "1/3", "2/3", 0.8263], ["Tl", "1b", 0, 0, 0.5], ["F", "3e", 0.5, 0, 0], ["F", "6i", 0.1719, 0.8281, 0.677]], "relaxed_in": "r²SCAN", "starting_structure": "a calculated one from the Alexandria database"}, "ground_state": {"method": "r²SCAN", "program": "dft", "energy_above_hull_meV_per_atom": 59, "band_gap_eV": 0.0, "band_gap_with_spin_orbit_eV": 0.0, "magnetic_order": "ferromagnetic", "kind_of_order_is_decided_in_this_method": false}, "notes_on_the_results": {"notes": ["By itself the majority spin has a gap of 6.06 eV, and the minority spin one of 0.26.", "The band edges were sought over the whole zone, but the least direct gap wasn't.", "HSE06's state is the lowest that the DFT code found in a search among other orbitals, spin states and valences, in the ground state's cell and magnetic order.", "It lies 1.4 meV per atom below the state that HSE06 reaches without a search, which has no gap.", "So the result hangs on a very small difference in energy.", "Its orbitals appear to be complex ones, which carry currents even without spin–orbit coupling, since the DFT code gave up the symmetry between k and −k for them.", "Exact exchange can favour those in a structure that is held symmetric, whereas a distortion might favour real orbitals, with another gap.", "The search can miss a lower state, and doesn't try orders of the charges or orbitals that need a larger cell.", "The gap is from a k-mesh of 100 points, and changes by under 1% on one of 294.", "The remaining notes are on the crystal's structure and ground state.", "The magnetic order is undecided, since the lowest states are too close to rank with confidence.", "The ground state's Fermi level lies about 0.1 eV below a gap of about 4.5 eV, with 1 hole between them for every 15 atoms."]}, "run_times": {"this_property": ["HSE06 single point (15 atoms, 100 k-points, spin-polarised): 85 s on 16 vCPUs (Intel Xeon).", "HSE06 search for a lower state of the electrons (15 atoms, 100 k-points, spin-polarised): 5.8 min on 16 vCPUs (Intel Xeon).", "HSE06 single point with a search for the band edges (15 atoms, 100 k-points, spin-polarised): 3.6 min on 16 vCPUs (Intel Xeon).", "HSE06 single point with a search for the band edges, on a denser k-mesh (15 atoms, 294 k-points, spin-polarised): 9.7 min on 16 vCPUs (Intel Xeon).", "Together these used 5.5 vCPU-hours."]}}